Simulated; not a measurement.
{"material": "amorphous SiO₂/largely crystalline HfO₂ with an oxide layer of 50% Ca and 50% Ta", "family": "dipole layers between amorphous silica and largely crystalline hafnia", "design": {"dopant": "Ta", "codopant": "Ca", "share": 50}, "added_cations_1e14_per_cm2": {"Ca": 3.63, "Ta": 3.63}, "method": "Learned potentials made this structure. NEP89 quenched the two films, and PET-MAD relaxed them, and then, with every mass set to 25 u, melted the middle of the stack at 5000 K, held it at 3200 K for 4.5 ps, cooled it to 1400 K in 9 ps and then to 100 K, and relaxed it. r²SCAN at 500 eV (PAW, Γ point, dipole correction) then relaxed it for up to 12 steps, towards 0.12 eV/Å. Atoms tagged 0 stayed where the potentials put them, and those tagged 2 moved as one body. The undoped stacks' and crystalline oxides' values were calculated beforehand in the DFT code, with the same PAW files. A threshold shift is the vacuum step of a blank, which is the same stack with a layer of HfO₂, less this stack's.", "check_against_measurements": "This method missed its check: for six elements, differences between mean shifts were 0.32 V off, where 0.25 was allowed and predicting no change gives 0.44. That supports a large change's direction, and not its size. The other quantities are unchecked. No measured shift was compared for Ca.", "limits": "There is no silicon channel, gate metal or fixed charge, and the layer was put at the interface by hand. The potentials have no explicit long-range electrostatics. PET-MAD's energies favour large dipoles more than r²SCAN's do, so it probably exaggerates differences between layers. The slab's free faces can set its gap. The melt's height is fixed by an assumed volume for each oxide, which the added thickness mostly repeats.", "note": "This is one small glass. Its step scatters from glass to glass by 0.6 to 1.2 V, depending on the layer, so only the mean of many is a prediction. A state's shares are as the DFT code divides it among the atoms, and another division would give other shares.", "zero_of_the_shifts": "The blank only adds HfO₂ to HfO₂, which should shift nothing, yet its vacuum step lies 0.26 ± 0.05 V from that of the stack with no layer, for an unknown cause. So the zero of these shifts is unsure by about that much, and those from the blank were mostly more negative than the measured ones.", "threshold_shift_of_all_cells_V": {"mean": -0.554, "standard_error": 0.076, "cells": 128, "mean_from_the_stack_with_no_layer": -0.289}, "r2SCAN": {"vacuum_step_hafnia_less_silica_eV": -1.303, "slab_gap_eV": 3.768, "highest_filled_state_shares": {"O": 0.95, "Si": 0.02, "Hf": 0.01, "Ta": 0.01, "Ca": 0.01}, "lowest_empty_state_shares": {"O": 0.43, "Si": 0.0, "Hf": 0.57, "Ta": 0.0, "Ca": 0.0}, "threshold_shift_V": -0.111, "largest_force_left_eV_per_angstrom": 0.089, "dopants": {"Ca": {"effective_coordination_number": 4.43, "oxygen_bond_angstrom": 2.334, "share_of_its_oxygens_on_Si": 0.39, "share_of_its_oxygens_on_Hf": 0.56}, "Ta": {"effective_coordination_number": 5.05, "oxygen_bond_angstrom": 1.958, "share_of_its_oxygens_on_Si": 0.14, "share_of_its_oxygens_on_Hf": 0.71}}, "Si_O_Si_bridges": 45, "oxygens_on_one_Si": 6, "O_O_bonds": 0}, "structure_from_the_learned_potentials": {"cell_angstrom": [10.5, 10.5, 29.0], "elements": "O O O O O Si Si O Si Si Si O Si Si O O O Si O Si Si O O Si Si Si O O O O O Si O O O O O O O O Si O O O Si O O O O O O O O Si O O O Si Si O Si Si Si O Si O Si O O O O O Hf O O O Hf O Hf O O O O O O O Hf O O O Hf Hf O O O O Hf O O O O O O Hf Hf O Hf O Hf O O Hf O O Hf Hf O O Hf O Hf O Hf O Hf O Hf O O Hf O Hf O O Hf O O O O O O O Hf Hf O O Ta Ca O Ta Ca O O O O Ca O Ta O Ca Ta O O O O O", "tags": "1010110000001111001011010011000100110011101000010101110010110100101101102112222212121122122122212121111111122221112221122112111222121212212112111111111111111111111111", "positions_angstrom": [[0.315, 7.495, 10.948], [6.463, 9.793, 5.18], [8.835, 6.411, 12.119], [7.145, 3.904, 5.561], [7.0, 4.649, 12.124], [9.414, 0.757, 8.976], [5.062, 9.721, 6.018], [4.737, 3.018, 6.104], [2.286, 0.317, 6.098], [1.471, 7.931, 7.367], [6.609, 5.971, 8.453], [3.157, 4.156, 7.834], [1.4, 6.326, 11.311], [7.983, 5.438, 11.117], [1.408, 8.29, 8.916], [4.3, 4.56, 12.932], [5.326, 6.929, 8.079], [5.747, 4.28, 6.296], [2.606, 7.094, 12.119], [3.699, 2.698, 7.294], [0.73, 8.904, 10.232], [5.152, 3.674, 10.57], [3.79, 0.089, 5.462], [5.562, 3.923, 12.164], [8.681, 3.822, 6.129], [6.807, 9.943, 8.447], [10.108, 10.016, 9.819], [4.457, 8.608, 11.236], [4.597, 8.189, 5.908], [6.177, 4.528, 7.847], [0.676, 4.201, 8.473], [4.186, 2.507, 10.02], [8.748, 3.639, 7.749], [8.982, 10.395, 5.241], [8.975, 3.985, 14.344], [6.954, 6.075, 10.019], [1.889, 9.407, 6.809], [8.011, 6.479, 7.733], [9.849, 2.169, 9.669], [7.777, 0.696, 8.933], [2.145, 4.342, 9.109], [4.516, 2.015, 8.513], [3.689, 1.186, 13.516], [9.978, 0.842, 7.457], [9.97, 1.032, 5.841], [5.452, 10.163, 7.557], [8.366, 7.775, 5.418], [2.627, 3.12, 10.128], [2.732, 6.909, 7.114], [1.899, 9.518, 11.212], [0.962, 0.732, 5.234], [0.834, 5.168, 12.268], [4.215, 1.282, 11.046], [3.046, 8.669, 12.008], [9.45, 2.54, 5.482], [2.49, 1.681, 6.971], [6.885, 8.002, 12.288], [7.912, 9.303, 5.759], [6.01, 9.05, 11.423], [6.522, 9.212, 9.873], [9.066, 6.73, 6.473], [8.342, 7.75, 13.052], [4.341, 6.862, 6.769], [4.889, 5.607, 5.864], [4.964, 1.148, 12.52], [9.337, 5.275, 5.791], [9.709, 3.672, 9.049], [5.956, 10.39, 12.347], [0.046, 7.358, 6.803], [2.137, 5.688, 9.989], [9.077, 4.584, 10.239], [7.828, 9.237, 7.393], [9.574, 9.327, 22.28], [0.935, 7.203, 14.499], [1.061, 6.855, 18.245], [0.187, 0.577, 22.0], [6.906, 7.577, 23.371], [5.754, 2.327, 23.81], [4.315, 2.325, 22.29], [2.946, 9.319, 23.753], [4.8, 9.53, 20.207], [0.502, 5.828, 23.816], [10.144, 5.943, 20.202], [5.755, 5.83, 23.81], [0.055, 5.559, 16.256], [8.674, 3.819, 18.095], [6.906, 4.078, 23.376], [2.945, 5.822, 23.764], [2.81, 8.687, 16.072], [0.188, 4.075, 22.004], [9.572, 2.327, 22.283], [9.868, 5.552, 18.268], [2.909, 0.576, 21.805], [5.435, 4.075, 21.994], [2.946, 2.318, 23.769], [8.676, 7.045, 17.736], [9.573, 5.827, 22.279], [3.95, 2.163, 19.9], [0.503, 2.324, 23.82], [5.918, 7.119, 17.663], [0.061, 8.868, 16.734], [8.828, 0.569, 17.954], [7.349, 8.914, 19.484], [2.878, 0.37, 19.425], [10.308, 5.466, 14.109], [9.282, 2.512, 20.21], [9.015, 9.03, 18.134], [5.436, 7.573, 21.985], [4.317, 5.823, 22.29], [2.912, 7.563, 21.804], [8.193, 2.331, 23.748], [5.937, 7.155, 19.582], [7.436, 5.03, 16.181], [4.362, 5.998, 20.161], [1.654, 7.572, 23.389], [1.653, 4.072, 23.396], [8.162, 4.077, 21.791], [3.278, 9.077, 13.549], [1.091, 7.724, 20.045], [8.162, 0.581, 21.791], [6.903, 0.578, 23.374], [0.896, 3.995, 18.374], [10.143, 2.098, 18.438], [8.194, 9.328, 23.741], [7.631, 3.735, 19.845], [10.07, 8.982, 19.949], [6.473, 0.115, 19.965], [2.91, 4.065, 21.812], [0.503, 9.325, 23.817], [4.319, 9.324, 22.282], [3.492, 0.77, 17.567], [1.655, 0.573, 23.392], [2.65, 5.939, 16.264], [0.19, 7.578, 21.995], [4.874, 2.188, 17.948], [5.755, 9.327, 23.803], [8.194, 5.831, 23.743], [2.355, 8.988, 19.413], [8.164, 7.575, 21.788], [5.753, 7.081, 14.956], [7.139, 5.633, 19.752], [5.433, 0.577, 21.988], [1.748, 4.163, 16.479], [6.88, 0.373, 16.296], [9.194, 9.073, 13.158], [1.672, 0.641, 15.134], [8.356, 3.232, 15.938], [2.394, 3.196, 12.803], [6.399, 2.265, 19.622], [7.108, 6.896, 16.128], [9.993, 10.278, 14.861], [1.373, 4.088, 14.525], [10.169, 2.71, 16.448], [8.235, 1.404, 15.19], [6.55, 2.495, 16.732], [3.787, 6.451, 14.246], [5.954, 0.313, 18.093], [1.368, 7.485, 16.302], [5.885, 2.445, 12.776], [2.9, 4.257, 19.546], [3.28, 10.305, 15.08], [5.143, 0.163, 15.431], [1.152, 1.187, 19.194], [8.49, 6.927, 14.499], [3.519, 3.554, 17.358], [7.702, 9.03, 16.389]]}, "structure_after_r2SCAN": {"cell_angstrom": [10.5, 10.5, 29.0], "elements": "O O O O O Si Si O Si Si Si O Si Si O O O Si O Si Si O O Si Si Si O O O O O Si O O O O O O O O Si O O O Si O O O O O O O O Si O O O Si Si O Si Si Si O Si O Si O O O O O Hf O O O Hf O Hf O O O O O O O Hf O O O Hf Hf O O O O Hf O O O O O O Hf Hf O Hf O Hf O O Hf O O Hf Hf O O Hf O Hf O Hf O Hf O Hf O O Hf O Hf O O Hf O O O O O O O Hf Hf O O Ta Ca O Ta Ca O O O O Ca O Ta O Ca Ta O O O O O", "tags": "1010110000001111001011010011000100110011101000010101110010110100101101102112222212121122122122212121111111122221112221122112111222121212212112111111111111111111111111", "positions_angstrom": [[0.248, 7.45, 10.861], [6.463, 9.793, 5.18], [8.814, 6.307, 12.042], [7.145, 3.904, 5.561], [6.905, 4.627, 12.123], [9.401, 0.745, 8.969], [5.062, 9.721, 6.018], [4.737, 3.018, 6.104], [2.286, 0.317, 6.098], [1.471, 7.931, 7.367], [6.609, 5.971, 8.453], [3.157, 4.156, 7.834], [1.353, 6.29, 11.195], [7.908, 5.345, 11.085], [1.415, 8.304, 8.908], [4.153, 4.441, 12.816], [5.326, 6.929, 8.079], [5.747, 4.28, 6.296], [2.543, 7.044, 12.016], [3.699, 2.698, 7.294], [0.684, 8.881, 10.209], [5.19, 3.6, 10.535], [3.79, 0.089, 5.462], [5.489, 3.856, 12.147], [8.681, 3.822, 6.129], [6.807, 9.943, 8.447], [10.063, 9.99, 9.8], [4.407, 8.567, 11.165], [4.597, 8.189, 5.908], [6.177, 4.528, 7.847], [0.676, 4.201, 8.473], [4.172, 2.476, 10.017], [8.748, 3.639, 7.749], [8.982, 10.395, 5.241], [8.81, 3.744, 14.012], [6.918, 6.056, 10.015], [1.889, 9.407, 6.809], [8.011, 6.479, 7.733], [9.876, 2.144, 9.654], [7.765, 0.707, 8.918], [2.149, 4.346, 9.087], [4.516, 2.015, 8.513], [3.562, 1.111, 13.518], [9.978, 0.842, 7.457], [9.97, 1.032, 5.841], [5.452, 10.163, 7.557], [8.366, 7.775, 5.418], [2.622, 3.123, 10.103], [2.732, 6.909, 7.114], [1.844, 9.487, 11.196], [0.962, 0.732, 5.234], [0.773, 5.062, 12.037], [4.123, 1.283, 11.08], [3.002, 8.614, 11.956], [9.45, 2.54, 5.482], [2.49, 1.681, 6.971], [6.849, 7.947, 12.207], [7.912, 9.303, 5.759], [5.952, 9.012, 11.388], [6.506, 9.211, 9.858], [9.066, 6.73, 6.473], [8.284, 7.642, 12.968], [4.341, 6.862, 6.769], [4.889, 5.607, 5.864], [4.871, 1.086, 12.564], [9.337, 5.275, 5.791], [9.712, 3.645, 9.039], [5.873, 10.341, 12.325], [0.046, 7.358, 6.803], [2.161, 5.729, 9.882], [8.998, 4.492, 10.221], [7.828, 9.237, 7.393], [9.251, 8.883, 21.908], [0.827, 6.923, 14.259], [0.854, 6.431, 17.966], [-0.136, 0.134, 21.629], [6.582, 7.133, 23.0], [5.431, 1.883, 23.439], [3.991, 1.882, 21.919], [2.623, 8.875, 23.381], [4.51, 9.076, 19.835], [0.179, 5.384, 23.445], [9.841, 5.507, 19.853], [5.431, 5.387, 23.439], [-0.139, 5.245, 15.948], [8.455, 3.477, 17.728], [6.583, 3.634, 23.005], [2.622, 5.378, 23.393], [2.615, 8.414, 15.889], [-0.136, 3.632, 21.632], [9.248, 1.884, 21.911], [9.64, 5.188, 17.908], [2.586, 0.132, 21.434], [5.111, 3.632, 21.623], [2.622, 1.874, 23.398], [8.427, 6.678, 17.446], [9.25, 5.384, 21.908], [3.689, 1.706, 19.524], [0.179, 1.881, 23.448], [5.632, 6.767, 17.344], [-0.154, 8.515, 16.497], [8.619, 0.197, 17.502], [7.086, 8.551, 19.178], [2.615, -0.054, 19.04], [10.13, 5.246, 13.827], [9.003, 2.083, 19.823], [8.759, 8.643, 17.837], [5.112, 7.13, 21.613], [3.994, 5.38, 21.918], [2.589, 7.12, 21.433], [7.87, 1.887, 23.377], [5.616, 6.772, 19.256], [7.19, 4.724, 15.818], [4.034, 5.588, 19.794], [1.331, 7.129, 23.018], [1.329, 3.628, 23.024], [7.839, 3.633, 21.42], [3.218, 8.978, 13.492], [0.842, 7.298, 19.742], [7.839, 0.138, 21.42], [6.58, 0.134, 23.002], [0.654, 3.59, 18.014], [9.907, 1.751, 18.064], [7.87, 8.884, 23.369], [7.372, 3.35, 19.455], [9.81, 8.569, 19.631], [6.171, -0.285, 19.654], [2.586, 3.621, 21.44], [0.18, 8.881, 23.446], [3.996, 8.88, 21.911], [3.264, 0.326, 17.146], [1.331, 0.13, 23.02], [2.459, 5.61, 16.03], [-0.133, 7.134, 21.624], [4.684, 1.804, 17.597], [5.431, 8.883, 23.432], [7.871, 5.387, 23.372], [2.049, 8.59, 19.06], [7.841, 7.131, 21.417], [5.587, 6.845, 14.611], [6.78, 5.218, 19.418], [5.109, 0.134, 21.617], [1.55, 3.841, 16.142], [6.766, 0.067, 16.03], [9.176, 8.93, 13.074], [1.489, 0.479, 14.968], [8.131, 2.95, 15.563], [2.305, 3.0, 12.577], [6.132, 1.889, 19.32], [6.869, 6.6, 15.836], [9.876, 10.211, 14.735], [1.153, 3.808, 14.217], [9.916, 2.346, 16.07], [7.954, 1.152, 14.804], [6.375, 2.197, 16.499], [3.572, 6.291, 14.067], [5.719, -0.039, 17.782], [1.199, 7.192, 16.068], [5.797, 2.392, 12.811], [2.635, 3.833, 19.183], [3.109, 10.162, 15.081], [5.026, -0.01, 15.198], [0.914, 0.785, 18.764], [8.365, 6.742, 14.361], [3.283, 3.122, 17.008], [7.436, 8.668, 16.126]]}, "run_times": ["melt and quench of 2 cells with the learned potential PET-MAD, 64 runs (166 atoms): 2,098 to 5,606 s each on 4 vCPUs (AMD EPYC, Intel Xeon).", "r²SCAN relaxation, 128 runs (166 atoms): 123 to 838 s each on 16 vCPUs (AMD EPYC, Intel Xeon).", "HSE06 single point, 4 runs (166 atoms): 647 to 908 s each on 16 vCPUs (AMD EPYC, Intel Xeon)."]}